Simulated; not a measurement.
{"formula": "KYbAsO4", "space_group": "R-3", "property": "band gap", "method": {"name": "HSE06, without phonons or spin–orbit coupling, but for the values that name the coupling", "program": "dft", "known_error": "In our tests on two compounds of divalent ytterbium, HSE06's gap without spin–orbit coupling was 0.3 and 0.85 eV narrower than the measured one."}, "notes": ["The change that spin–orbit coupling makes to the gap is from HSE06 made self-consistent with it.", "HSE06 puts ytterbium's filled 4f levels too high, so a gap that starts from them is too narrow, and far too narrow with the coupling.", "The remaining notes are on the crystal's structure and ground state.", "r²SCAN binds trivalent Yb too weakly, by about 0.6 eV for each Yb atom beyond its usual error, and divalent YbCl₂ by 0.4, in our tests against measurement."], "caution": "The crystal's structure or ground state is in some doubt; see the notes after the results.", "values": {"band_gap_eV": 1.27, "gap_type": "direct", "valence_top_at": "Γ", "conduction_bottom_at": "Γ", "least_direct_gap_eV": 1.27, "band_gap_with_spin_orbit_eV": 0.73, "least_direct_gap_with_spin_orbit_eV": 0.73}, "structure": {"cell": {"a": 5.47, "c": 29.022}, "sites": [["K", "6c", 0, 0, 0.212], ["Yb", "6c", 0, 0, 0.3422], ["As", "6c", 0, 0, 0.0653], ["O", "6c", 0, 0, 0.1227], ["O", "18f", 0.0233, 0.387, 0.6216]], "relaxed_in": "r²SCAN", "starting_structure": "a calculated one from the Open Quantum Materials Database"}, "ground_state": {"method": "r²SCAN", "program": "dft", "energy_above_hull_meV_per_atom": 159, "band_gap_eV": 0.0, "band_gap_with_spin_orbit_eV": 0.0, "magnetic_order": "none"}, "notes_on_the_results": {"notes": ["The structure was relaxed as a metal's, since r²SCAN leaves it no gap.", "The remaining notes are on the crystal's structure and ground state.", "r²SCAN puts ytterbium's filled 4f states too high, which often closes a gap. In that functional the crystal's electrons nearly fill whole bands, so the real one may well be a semiconductor.", "Spin–orbit coupling takes the ground state's density of states at the Fermi level from 0.29 to 0.00 per eV per atom."]}, "run_times": {"this_property": ["HSE06 single point with band energies, 2 runs (14 atoms): 3.2 min (64 k-points, bands at 6 k-points) and 3.6 min (49 k-points, bands at 7 k-points) on 16 vCPUs (Intel Xeon).", "HSE06+SOC single point with band energies, 2 runs (14 atoms, 49 k-points): 7.1 min (bands at 1 k-point) and 9.6 min (bands at 3 k-points) on 32 vCPUs (Intel Xeon).", "Together these used 11 vCPU-hours."]}}